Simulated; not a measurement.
{"formula": "EuIrGa2", "space_group": "Cmcm", "property": "magnetic ground state among collinear orders", "method": {"name": "r²SCAN", "program": "dft", "known_error": "On compounds whose moments are Eu's in our tests, it told rightly whether a magnet has a net moment or is an antiferromagnet in 40 of 65, gave a net moment to 25 of the 51 antiferromagnets, and gave moments to all 6 that have no magnetic order. Its competing phases and elements may have used any of our builds. Put on one zero, their energies agreed within 0.13 meV per atom in nine of ten, but about one magnetic run in fifty ended in another state."}, "notes": ["The moments are spins alone, and a site's is that within a sphere whose radius is about 0.4 of its atom's shortest bond.", "The values with spin–orbit coupling rest on a further run, with no atom moved and the spins started along c. All the others leave it out.", "The polarisation is averaged over about 0.1 eV.", "Eu's filled 4f levels lie too high, and can add states of one spin at the Fermi level, so the polarisation may be far too large.", "r²SCAN puts Eu's filled 4f levels too high, which narrows the gap of a compound of divalent Eu or closes it, and its volume can be 5% too small. It also binds trivalent Eu too weakly, by about 0.6 eV for each Eu atom beyond its usual error, in our test against measurement.", "r²SCAN can choose the wrong magnetic order in a metal."], "caution": "Some of these results are doubtful; see the notes after them.", "values": {"magnetic_order": "ferromagnetic", "kind_of_order_is_decided_in_this_method": true, "net_moment_μB_per_formula_unit": 6.94, "magnetisation_T": 1.01, "site_moments_μB": {"Eu": 6.72, "Ir": -0.08}, "spin_polarisation_at_fermi_level_percent": 46, "with_spin_orbit": {"sizes_of_spin_moments_μB": {"Eu": 6.66}, "net_spin_moment_μB_per_formula_unit": 6.85}, "without_it_on_the_same_k_points": {"sizes_of_spin_moments_μB": {"Eu": 6.71}, "net_spin_moment_μB_per_formula_unit": 6.91}, "list_of_orders": [{"order": "parallel spins", "energy_meV_per_magnetic_atom": 0}, {"order": "spins opposed in none of the Eu–Eu pairs at 3.85 Å and all at 4.13 Å", "energy_meV_per_magnetic_atom": 10.6}, {"order": "spins opposed in half of the Eu–Eu pairs at 3.85 Å and none at 4.13 Å", "energy_meV_per_magnetic_atom": 12.8}, {"order": "spins opposed in 1/4 of the Eu–Eu pairs at 3.85 Å and all at 4.13 Å", "energy_meV_per_magnetic_atom": 14.3}, {"order": "spins opposed in all of the Eu–Eu pairs at 3.85 Å and none at 4.13 Å", "energy_meV_per_magnetic_atom": 21}]}, "structure": {"cell": {"a": 4.129, "b": 10.734, "c": 7.237}, "sites": [["Eu", "4c", 0, 0.0602, 0.25], ["Ir", "4c", 0, 0.7848, 0.25], ["Ga", "8f", 0, 0.3382, 0.0544]], "relaxed_in": "r²SCAN", "starting_structure": "a calculated one from the Alexandria database"}, "ground_state": {"method": "r²SCAN", "program": "dft", "energy_above_hull_meV_per_atom": 17}, "notes_on_the_results": {"notes": ["By their coarse meshes of k-points, the list's energies can be several meV off.", "This is the lowest state found from ten collinear starts. The list's distances and energies, per Eu, are from rougher runs with fewer k-points, on the structure relaxed from parallel spins. With the two compared states relaxed and with the full k-points, the best other state lies 8.3 meV per Eu higher. The list leaves out further states, from +17.6 up."]}}